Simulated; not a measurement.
{"title": "Diffusion of La through Ag, by vacancies", "series": ["Guests in Ag, on the host's site", "La in elemental metals, on the host's site"], "method": "Plane-wave PAW DFT in our DFT code, in a neutral periodic cell of the ideal crystal, of fixed size, at 0 K, with no zero-point energy or spin–orbit coupling. The learned potential PET-MAD-S 1.6 proposed starting structures, and gives none of the values. r²SCAN relaxed them with quicker settings: a 2×2×2 k-mesh, a smearing of 0.2 eV, coarser grids, larger cores for a host's late metals, and plane waves that fade out around 390 eV. r²SCAN's energies are single points at those structures, on a 6×6×6 mesh (interpolated from a coarser one) with that cutoff at 450 eV and a search for lower electronic and magnetic states, and are extrapolated from a smearing of 0.1 eV to none. PBEsol, RPBE and optB86b-vdW gave single points on the coarse mesh, with spin only where r²SCAN has moments and with those structures stretched to each one's own lattice, and take r²SCAN's correction for the mesh.", "search": "The potential found 3 forms and tried 33 paths between them. r²SCAN then made 5 relaxations, screened the saddles that could matter by single points, and made 4 climbing-image elastic bands, from bent starts. No saddle's vibrations were calculated. The search allows one vacancy, within 5.3 Å of the guest, and at most one host atom on a wrong site, so it leaves out clusters of vacancies. This is diffusion through the perfect lattice, while in a real film grain boundaries are often much faster.", "definitions": "The migration barrier is the highest saddle of the lowest path found on which the guest can travel without end, over the defect's lowest form. The pair has to travel as a whole, so the vacancy must also get round the guest, or leave it and come back. A binding energy is positive where the two attract. The activation energies are the highest saddle over the lone guest on its site, with and without the cost of making the vacancy, and hold at low temperature while few guests are paired. But where a vacancy costs less than the binding energy, most guests on these sites are paired in equilibrium, so the one with equilibrium vacancies counts from the pair, and equals the migration barrier. Clusters aren't allowed for. A guest that prefers another sort of site has to pay that difference too. A removed host atom joins the host. A relaxation volume is by how much the defect would swell a free crystal, and directions are on the conventional cell's three axes.", "known_errors": "Against measurements, the main method's activation energies were 7% off on average (0.23 eV, and at worst 32% too low, for Pt in Pt) for self-diffusion in 9 metals, and 6% off on average (0.22 eV, and at worst 17% too high, for Al in Zr) for 14 solutes in Ni, W, Ti and Zr. Differences between guests in one host were off by 0.28 eV, which is 74% of their mean size, and 10 of the 11 over 0.3 eV had the right sign. That misses our mark for the differences. The barrier wasn't checked apart from the other terms. In tests, a final mesh 1.6 times as dense moved 9 barriers by 0.01 eV on average (0.4% of their size, and 0.03 eV at most), and 21 vacancies' formation energies by 0.03 eV on average (1.4% of their size, and 0.13 eV at most). Cells of twice the size moved 14 barriers by 0.09 eV on average (3.0% of their size, and 0.39 eV at most), and 12 vacancies' formation energies by 0.07 eV on average (2.3% of their size, and 0.29 eV at most). VASP in our DFT code's place moved 7 barriers by 0.01 eV on average (0.3% of their size, and 0.02 eV at most), and 4 vacancies' formation energies by 0.01 eV on average (0.3% of their size, and 0.02 eV at most). The search can miss a lower path or form. Of 53 routes that a test searched again, twice as hard and with other potentials, 4 ended with a saddle or a resting form over 0.1 eV lower, and 2 with one that much higher, by up to 23% of the barrier. Binding energies are less sure in proportion. The denser mesh moved 7 of them by 0.03 eV on average (9% of their size, and 0.06 eV at most), and the larger cells moved 10 by 0.04 eV (10%, and 0.14 eV at most).", "host": {"name": "Ag", "structure": "face-centred cubic", "space_group": "Fm-3m (225)", "r²SCAN lattice constants, Å": [4.105, 4.105, 4.105], "r²SCAN bulk modulus, GPa": 104, "supercell": "108 sites, at least 12.31 Å from their images"}, "values": {"migration barrier, eV": {"r²SCAN": 0.57, "PBEsol": 0.66, "RPBE": 0.45, "optB86b-vdW": 0.58}, "vacancy's formation energy, eV": {"r²SCAN": 0.84, "PBEsol": 0.99, "RPBE": 0.64, "optB86b-vdW": 0.95}, "activation energy with equilibrium vacancies, eV": {"r²SCAN": 1.0, "PBEsol": 1.29, "RPBE": 0.81, "optB86b-vdW": 1.18}, "binding energy of the lowest pair, eV": {"r²SCAN": 0.41, "PBEsol": 0.36, "RPBE": 0.28, "optB86b-vdW": 0.35}, "activation energy at a fixed concentration of vacancies, eV": {"r²SCAN": 0.16, "PBEsol": 0.3, "RPBE": 0.17, "optB86b-vdW": 0.23}, "r²SCAN binding energy of a pair 5.03 Å apart, partly with the quicker settings, eV": 0.05, "the path's highest hop that moves the guest": {"in which": "the guest moves 1.64 Å", "its top over the lowest pair, eV": {"r²SCAN": 0.09, "PBEsol": 0.12, "RPBE": 0.12, "optB86b-vdW": 0.12}}, "directions": "That barrier is for travel in all three dimensions.", "agreement": "r²SCAN, PBEsol, RPBE and optB86b-vdW put the migration barrier from 0.45 to 0.66 eV, a spread of 37% of r²SCAN's value."}, "rates": {"about": "Each is log₁₀ of a rate in s⁻¹, as ν exp(−E/kT) with that functional's energy. ν is 1.8 THz, the frequency in a sine-shaped well of the limiting hop's r²SCAN height, length and mass. That leaves out the entropy and the number of equivalent hops, which can add two or more decades, and an error of 0.1 eV is 0.75 decades at 400 °C.", "one pair's passages over the highest saddle": {"100 °C": {"r²SCAN": 4.6, "PBEsol": 3.3, "RPBE": 6.2, "optB86b-vdW": 4.4}, "400 °C": {"r²SCAN": 8.0, "PBEsol": 7.3, "RPBE": 8.9, "optB86b-vdW": 7.9}, "800 °C": {"r²SCAN": 9.6, "PBEsol": 9.1, "RPBE": 10.2, "optB86b-vdW": 9.5}}, "one guest atom's, with equilibrium vacancies": {"100 °C": {"r²SCAN": -1.2, "PBEsol": -5.2, "RPBE": 1.4, "optB86b-vdW": -3.7}, "400 °C": {"r²SCAN": 4.8, "PBEsol": 2.6, "RPBE": 6.2, "optB86b-vdW": 3.4}, "800 °C": {"r²SCAN": 7.6, "PBEsol": 6.2, "RPBE": 8.5, "optB86b-vdW": 6.7}}}, "the lowest form, in r²SCAN": {"form": "The guest is on a site of Ag, 0.62 Å from its centre. Empty site: Ag (2.3 Å from the guest).", "guest's nearest atoms' distances, Å": {"Ag": [2.94, 2.94, 2.94, 2.94, 3.08, 3.08, 3.26, 3.26, 3.26, 3.26, 3.44, 3.59, 3.6]}, "guest's Bader charge, e": 1.52, "guest's Bader volume, Å³": 21.5, "guest's moment, μB": 0.0, "relaxation volume, Å³": 11.8, "atoms around the guest (x y z from it, Å)": "Ag -1.76 0.51 -2.30; Ag -1.76 0.51 2.30; Ag 0.52 -1.76 -2.30; Ag 0.52 -1.76 2.30; Ag -1.69 2.58 0.00; Ag 2.58 -1.69 0.00; Ag 0.40 2.49 -2.07; Ag 0.40 2.49 2.07; Ag 2.49 0.40 2.07; Ag 2.49 0.40 -2.07; Ag 2.43 2.43 0.00"}, "the highest saddle, in r²SCAN": {"on a hop in which": "an atom of Ag moves 2.69 Å", "that atom's nearest atoms' distances, Å": {"Ag": [2.68, 2.7, 2.7, 2.71, 3.12, 3.13, 3.17, 3.27], "La": [3.29]}, "guest's nearest atoms' distances, Å": {"Ag": [2.96, 2.97, 2.97, 3.0, 3.06, 3.07, 3.16, 3.16, 3.18, 3.18, 3.27, 3.29, 3.76, 3.82]}, "guest's Bader charge, e": 1.49, "guest's Bader volume, Å³": 20.5, "guest's moment, μB": 0.0, "relaxation volume, Å³": 15.2, "atoms around the guest (x y z from it, Å)": "Ag 0.34 -1.89 2.25; Ag -1.92 0.33 2.25; Ag -1.94 0.26 -2.24; Ag 0.47 -1.90 -2.28; Ag -1.88 2.42 -0.01; Ag 2.46 -1.83 0.01; Ag 2.35 0.28 2.10; Ag 0.22 2.37 -2.09; Ag 0.23 2.38 2.09; Ag 2.37 0.30 -2.10; Ag 2.29 2.34 0.00; Ag -1.79 -2.59 -0.95"}, "path": {"about": "Energies here are r²SCAN's with the quicker settings, over form A, which is the lowest with the final ones. These hops can be repeated without end, and each round advances the guest by 1.45 Å along [1 0 -1] on average.", "forms": {"A": {"energy, eV": 0.0, "form": "The guest is on a site of Ag, 0.62 Å from its centre. Empty site: Ag (2.3 Å from the guest)."}, "B": {"energy, eV": 0.37, "form": "The guest is on a site of Ag, 0.03 Å from its centre. Empty site: Ag (5.0 Å from the guest)."}}, "hops": [{"from": "A", "to": "B", "in which": "an atom of Ag moves 2.69 Å", "top, eV": 0.55}, {"from": "B", "to": "A", "in which": "an atom of Ag moves 2.69 Å", "top, eV": 0.55}, {"from": "A", "to": "A", "in which": "the guest moves 1.64 Å", "top, eV": 0.08}]}, "run_times": ["r²SCAN relaxation of the perfect supercell, in our DFT code (108 atoms): 87 s on 16 vCPUs (AMD EPYC).", "r²SCAN single points at the full cutoff, on the fine mesh with a search for lower electronic states, and on the coarse mesh, in our DFT code, 6 runs (107 to 108 atoms): 39 to 68 s each on one H100.", "single points in PBEsol, RPBE, optB86b-vdW, in our DFT code, 4 runs (107 to 108 atoms): 11 to 23 s each on one H100.", "relaxations of a reference crystal or molecule in each functional, in our DFT code, 4 runs (1 to 4 atoms): 12 to 47 s each on 8 vCPUs (AMD EPYC, Intel Xeon).", "a search for forms and paths with the learned potential PET-MAD-S 1.6, which only proposes structures (107 atoms): 370 s on 8 vCPUs (Intel Xeon).", "a stretch of the search for the lowest path, which is many r²SCAN relaxations and elastic bands, in our DFT code (107 atoms): 76 s on one H100.", "a search for single sites' forms with the learned potential PET-MAD-S 1.6, which only proposes structures, 2 runs (107 to 108 atoms): 85 to 145 s each on 4 vCPUs (AMD EPYC, Intel Xeon).", "r²SCAN relaxations of one site, in our DFT code, 2 runs (107 to 108 atoms): 76 to 177 s each on 8 vCPUs (AMD EPYC, AMD EPYC 9755)."]}